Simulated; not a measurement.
{"formula": "La3ScSn2", "space_group": "Immm", "property": "Bader charges", "method": {"name": "r²SCAN, with Bader's analysis of the density", "program": "our DFT code", "known_error": "In our tests on over 100 crystals, our DFT code's and VASP's mean charges of an element differed by 0.01 e in the median, and by about 0.3 e at most, in perchlorates, where our DFT code's match a calculation with all the electrons."}, "notes": ["Sites are numbered by element in the order of the structure's list, and are given only where an element's atoms differ by 0.05 e or more.", "A Bader charge is not an oxidation state: in a salt it's usually smaller, and in an alloy it also counts how the atoms share the space.", "Our own script averages the atoms' charges, and gives any maximum of the density on a bond between two like atoms of a non-metal or metalloid to those atoms.", "Electrons between the atoms, as in an electride, count as an atom's unless the density has a maximum there.", "The values leave out spin–orbit coupling.", "The remaining notes are on the crystal's structure and ground state.", "r²SCAN can give a metal moments that are too large, or that the real one lacks, and can choose the wrong order."], "structure": {"cell": {"a": 4.565, "b": 4.9, "c": 17.31}, "sites": [["La", "2a", 0, 0, 0], ["La", "4j", 0.5, 0, 0.1773], ["Sc", "2c", 0.5, 0.5, 0], ["Sn", "4j", 0.5, 0, 0.3708]], "relaxed_in": "r²SCAN", "starting_structure": "a calculated one from the Alexandria database"}, "values": {"mean_charges_e": {"La": 1.1, "Sc": 0.86, "Sn": -2.08}, "charges_of_unlike_sites_e": {"La1": 0.75, "La2": 1.28}, "mean_basin_volumes_Å3": {"La": 28.4, "Sc": 19.4, "Sn": 44.6}}, "ground_state": {"method": "r²SCAN", "program": "our DFT code", "energy_above_hull_meV_per_atom": 41, "magnetic_order": "ferromagnetic"}, "run_times": {"this_property": ["Our DFT code, r²SCAN single point with Bader charges (6 atoms, 576 k-points, spin-polarised): 40 s on 16 vCPUs (AMD EPYC)."]}}